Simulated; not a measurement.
{"formula": "CoU2S5", "space_group": "C2/c", "property": "lattice thermal conductivity", "of": {"temperature_K": 600}, "method": {"name": "the phonons' Boltzmann equation with three-phonon, four-phonon and isotope scattering but none by electrons or spins, and wave-like tunnelling between branches, on forces from r²SCAN", "program": "The DFT code, phono3py 4.13 and FourPhonon 1.3, with our own scripts for the force constants", "known_error": "In our tests near 300 K, some in PBEsol, crystals that were too anharmonic for this method or had imaginary modes came out at 0.3 to 4 times the measured value."}, "notes": ["The crystal is taken as perfectly ordered, and any mixing of its elements on one kind of site, as in a solid solution, would usually lower the conductivity, and greatly if their masses differ widely.", "The supercells' electrons are smeared by 0.2 eV, which weakens any anomaly that comes from the Fermi surface.", "Wavevectors q are in the reciprocal axes of the conventional cell.", "The vibrations are calculated without spin–orbit coupling, which can shift them with such heavy atoms.", "The remaining notes are on the crystal's structure and ground state.", "A partly filled 5f shell has several states in r²SCAN, and a calculation can end in one that is up to 0.1 eV per atom above the lowest, with another gap and another ranking of the magnetic orders.", "The ground state's moments on uranium are the spins alone, without the orbital moments that spin–orbit coupling brings. The real moments on uranium, and their order, may be quite different, or they may vanish.", "r²SCAN puts the filled 5f levels of uranium too high and the empty ones too low, which can close a gap, and then makes its magnetic order unreliable.", "r²SCAN can give a metal moments that are too large, or that the real one lacks, and can choose the wrong order."], "caution": "Some of these results are doubtful; see the notes after them.", "values": {"conductivity_W_per_m_K": null}, "structure": {"cell": {"a": 14.76, "b": 6.123, "c": 7.058, "beta": 97.91}, "sites": [["Co", "4c", 0.25, 0.25, 0], ["U", "8f", 0.1087, 0.2091, 0.5832], ["S", "4e", 0, 0.0887, 0.25], ["S", "8f", 0.0966, 0.3781, 0.9277], ["S", "8f", 0.2218, 0.0689, 0.3192]], "relaxed_in": "r²SCAN", "starting_structure": "a calculated one from the Materials Project"}, "ground_state": {"method": "r²SCAN", "program": "dft", "energy_above_hull_meV_per_atom": 31, "magnetic_order": "ferromagnetic"}, "notes_on_the_results": {"notes": ["The conductivity isn't settled, since at 600 K the calculated widths of its phonons are on average 11.6% of their frequencies, and we trust this perturbation theory only up to 8%. Without four-phonon scattering, whose calculated rates are unsure once they are so high, the mean width would be 6.0%. The fitted force constants give no imaginary phonon.", "The solution itself came to 0.64 W/(m K), as a mean over directions. That and the figures below may be far off, and count as no values. In our tests, crystals that were too anharmonic mostly came out at 0.4 to 0.9 times their measured conductivities, but CuI at 4 times. The force constants were fitted to the forces in 86 randomly displaced supercells, without the long-range forces of Born charges, which need a gap.", "By direction, the solution came to 0.69 W/(m K) along a, 0.58 along b and 0.62 along c, and its principal values are 0.56, 0.58 and 0.78. The lowest lies 33° from c.", "The forces are those of the ferromagnetic state that was calculated, at 0 K. Heat that the spins carry is left out, and so is their scattering of phonons. That scattering would lower the lattice's part, above all where the spins are disordered. In r²SCAN the crystal has no gap, or one of under 0.1 eV. Heat that electrons carry, which is most of a good metal's, is left out, and so is their scattering of phonons. In our test, InAs, InSb and black phosphorus, whose calculated gaps are under 0.1 eV, came within 13% of their measured conductivities. Cu, TiC and θ-TaN came within 15% of the lattice's part in published calculations that have that scattering, but W was 4 times as high. Al was about 2 to 3.5 times as high as published even without it. TiN, HfN, TaC and NbC, which were checked for their high values, were 4 to 9 times as high as published lattice parts.", "The heat capacity is 2.06 MJ/(m³ K). In displacements as large as classical thermal motion's, the cubic forces are 25% of the harmonic ones. The strongest bonds set that figure, which says little of a loosely held atom. Over all the modes, most of which carry little heat, the phonons' widths are on average 11.6% of their frequencies, and would be 6.0% without four-phonon scattering. Four-phonon collisions make 25% of the scattering of those that carry the heat.", "Half of the heat is carried by phonons below 37 cm⁻¹, and nine tenths below 183, in a spectrum that reaches 331. Half is carried by free paths of over 5.4 nm, in modes that hold 0.81% of the heat capacity. Half is carried by phonons that are faster than 1.8 km/s, and half by those that live longer than 2.7 ps. These medians follow whichever modes still carry the heat, so more scattering can raise them.", "By frequency, in steps of 50 cm⁻¹ from zero, the shares of the heat are 68, 14, 5, 4, 3 and 4%, with 2% above 300. By branch, counted from the lowest at each wavevector, the first 6 carry 25, 27, 19, 3, 1 and 1%, and the other 42 together 24%.", "These are the 8 modes with the largest shares of the heat on this mesh of 486 wavevectors, each with its number of equivalent wavevectors, its frequency, speed and lifetime, and their joint share: branch 3 at q = (1/3, 0, 0), ×2, 30 cm⁻¹, 4.0 km/s, 6.6 ps, 3.7%; branch 2 at q = (1/3, 0, 0), ×2, 20 cm⁻¹, 2.7 km/s, 11 ps, 2.6%; branch 3 at q = (1/3, 1/9, 0), ×4, 38 cm⁻¹, 3.5 km/s, 3.8 ps, 2.5%; branch 3 at q = (0, 1/9, 0), ×2, 20 cm⁻¹, 3.2 km/s, 8.7 ps, 2.4%; branch 3 at q = (0, 1/9, 1/9), ×4, 34 cm⁻¹, 4.2 km/s, 2.7 ps, 2.0%; branch 2 at q = (0, 1/9, 0), ×2, 16 cm⁻¹, 2.6 km/s, 11 ps, 1.9%; branch 2 at q = (0, 0, 1/9), ×2, 14 cm⁻¹, 2.6 km/s, 11 ps, 1.6%; branch 2 at q = (1/3, 1/9, 0), ×4, 24 cm⁻¹, 2.5 km/s, 5.0 ps, 1.6%. The modes nearest Γ also stand for the longer waves that the mesh misses, so their shares, and those of the lowest frequencies, depend on the mesh. The four-phonon rates are sampled at random, so the lifetime and share of a mode that is scattered mostly that way can be far off.", "It would be 27% higher without four-phonon scattering, the same with one isotope of each element, and the same by relaxation times. Tunnelling between modes gives 44% of it, or 0.28 W/(m K), which is left out of the shares of the heat above. Our own correction for the longest sound waves, which phono3py's mesh samples poorly, gives 8% of the conductivity. In grains of 100 nm, whose walls scatter every phonon, it is 0.61 W/(m K), or 95% as much. That includes 0.28 W/(m K) of tunnelling, which was calculated again with the walls' scattering added to the modes' widths. Of the heat in those grains, tunnelling aside, half is carried below 38 cm⁻¹ and nine tenths below 193, and the lowest three branches carry 68%. With tunnelling, the conductivity within such a grain is 0.65 W/(m K) along a, 0.55 along b and 0.59 along c. Tunnelling isn't calculated again for the mean values without four-phonon scattering and with one isotope of each element, but is held at 0.28 W/(m K).", "By the fitted force constants, the lowest optical mode at Γ is 50 cm⁻¹, with 96% of its kinetic energy on U; and the lowest mode of the waves that double the cell, at the zone-boundary point q = (1, 0, 0), is 37 cm⁻¹, with 73% of its kinetic energy on U, 14% on Co and 13% on S. Under 40 cm⁻¹ the fit can be off by tens of cm⁻¹, and can hide a weak instability. A mode can be low because its atoms are heavy, so these shares needn't show which atom is held most loosely.", "At 600 K its phonons are strongly damped. Heat then also shifts their frequencies, which is left out, and can change the value by a third or more.", "A separate calculation of its harmonic spectrum, by frozen waves, found no imaginary mode at its own wavevectors.", "The remaining notes are on the crystal's structure and ground state.", "The ground state's bands, in r²SCAN, touch or overlap only slightly, and that functional can close a real gap.", "Spin–orbit coupling takes the ground state's density of states at the Fermi level from 0.17 to 0.25 per eV per atom."]}, "run_times": {"this_property": ["Drawing of randomly displaced supercells: 2 s on 4 vCPUs (Intel Xeon).", "r²SCAN single point, 90 runs (spin-polarised): from 80 s (48 atoms, 18 k-points) to 13 min (80 atoms, 18 k-points) on 16 vCPUs, summing to 6.4 h.", "phono3py and FourPhonon, phonon Boltzmann transport with three-phonon scattering and randomly sampled four-phonon processes, after a fit of force constants to given forces (16 atoms, 486 three-phonon q-points): 8.2 min on 16 vCPUs (AMD EPYC).", "Together these used 105 vCPU-hours."]}}